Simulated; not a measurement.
{"formula": "K3Ir2O6", "space_group": "R-3", "property": "electric field gradients and quadrupole couplings", "method": {"name": "r²SCAN", "program": "dft", "known_error": "These runs use the DFT code's usual PAW data, as the ground state did."}, "notes": ["The gradients are for atoms at rest. Vzz is the tensor's principal value of largest size. A coupling is the size of eQVzz/h, for the isotope's tabulated quadrupole moment Q (Stone, IAEA, INDC(NDS)-0833, 2021). A site's number counts its element's sites in the structure's order.", "Spin–orbit coupling is left out, which can move the gradients at and beside Ir. In our tests it moved some heavy elements' by next to nothing, and Bi's in Bi₂Se₃ by over half.", "The gradients are those of the magnetic state, whose order, uneven filling of the orbitals or slight distortion can give a site a gradient or an asymmetry that the structure's symmetry forbids. Where it makes a site's atoms differ, the largest is given. An NQR line leaves out the hyperfine field of that order, which would split it.", "The gradient at Ir depends on how its open d shell is filled, which spin–orbit coupling, left out here, can change. In our tests on four salts of Fe with nearly degenerate d orbitals, the splittings were mostly 1.6 to 3 times too large.", "The remaining notes are on the crystal's structure and ground state.", "With spin–orbit coupling a gap in r²SCAN is usually too narrow, so it needn't be nearer the real one than the gap without.", "The magnetic orders were compared without spin–orbit coupling, which is strong on Ir, and can change which is lowest.", "r²SCAN can choose the wrong magnetic order, or give one to a crystal that really has none."], "caution": "Some of these results are doubtful; see the notes after them.", "values": {"sites": {"K": {"Vzz_1e21_V_per_m2": 2.66, "asymmetry": 0.84, "isotope": "39K", "quadrupole_coupling_size_MHz": 3.87, "highest_NQR_line_MHz": 2.15}, "Ir1": {"Vzz_1e21_V_per_m2": 19.8, "asymmetry": 0.0, "Vzz_axis": "along c", "isotope": "191Ir", "quadrupole_coupling_size_MHz": 391, "highest_NQR_line_MHz": 196}, "Ir2": {"Vzz_1e21_V_per_m2": -27.7, "asymmetry": 0.0, "Vzz_axis": "along c", "isotope": "191Ir", "quadrupole_coupling_size_MHz": 547, "highest_NQR_line_MHz": 273}, "Ir3": {"Vzz_1e21_V_per_m2": 6.33, "asymmetry": 0.0, "Vzz_axis": "along c", "isotope": "191Ir", "quadrupole_coupling_size_MHz": 125, "highest_NQR_line_MHz": 62.4}, "O1": {"Vzz_1e21_V_per_m2": -6.69, "asymmetry": 0.56, "isotope": "17O", "quadrupole_coupling_size_MHz": 4.14, "highest_NQR_line_MHz": 1.18}, "O2": {"Vzz_1e21_V_per_m2": -7.8, "asymmetry": 0.21, "isotope": "17O", "quadrupole_coupling_size_MHz": 4.83, "highest_NQR_line_MHz": 1.43}}}, "structure": {"cell": {"a": 10.828, "c": 10.572}, "sites": [["K", "18f", 0.0269, 0.3957, 0.3474], ["Ir", "3a", 0, 0, 0], ["Ir", "3b", 0, 0, 0.5], ["Ir", "6c", 0, 0, 0.2424], ["O", "18f", 0.0199, 0.1444, 0.3714], ["O", "18f", 0.0277, 0.1537, 0.8803]], "relaxed_in": "r²SCAN", "starting_structure": "a measured one from the Crystallography Open Database"}, "ground_state": {"method": "r²SCAN", "program": "dft", "energy_above_hull_meV_per_atom": 0, "magnetic_order": "ferrimagnetic"}, "notes_on_the_results": {"notes": ["By Löwdin's projections in the DFT code, Ir1's d orbitals hold 6.89 electrons, and dxy + dx²−y² − (dxz + dyz)/2 − dz² is +0.35, with z along the axis of Vzz; Ir2's d orbitals hold 6.95 electrons, and dxy + dx²−y² − (dxz + dyz)/2 − dz² is −0.06, with z along the axis of Vzz; Ir3's d orbitals hold 7.00 electrons, and dxy + dx²−y² − (dxz + dyz)/2 − dz² is +0.30, with z along the axis of Vzz. These counts move charge from anions to cations, so they compare only between sites with like neighbours, and to about 0.03 electron. A positive imbalance makes Vzz more positive, but uneven p orbitals, which aren't counted, often outweigh it.", "The gradient at Ir1, Ir2 and Ir3 is less sure than the known error says.", "Where the asymmetry is near 1, Vzz's sign and axis say little.", "The remaining notes are on the crystal's structure and ground state.", "Without a U, the gap in r²SCAN of a compound with moments on an open d shell can be several times too narrow."]}, "run_times": {"this_property": ["r²SCAN single point with electric field gradients (22 atoms, 128 k-points, spin-polarised): 97 s on 4 vCPUs (Intel Xeon).", "r²SCAN single point (22 atoms, 128 k-points, spin-polarised): 37 s on 16 vCPUs (Intel Xeon).", "Together these used 16 vCPU-minutes."]}}